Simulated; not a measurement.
{"formula": "LaYPdPt", "space_group": "Amm2", "property": "orbital make-up of the electronic states", "method": {"name": "r²SCAN, with Löwdin's projections of the states", "program": "our DFT code", "known_error": "In our tests on 61 crystals, our DFT code and VASP agreed within 0.05 eV on a centre and 1 point on a share nine times in ten, but another choice of orbitals often changes a share by 10 to 60% of itself, and typically moves a centre by 0.1 eV, or by 0.3 for an early metal's d and 0.7 for a metal's p."}, "notes": ["Our DFT code projects the states on free atoms' orbitals, made orthogonal by Löwdin's method, and our own script averages over energy, so counts and shares are approximate.", "A shell's centre is the mean energy of the middle 80% of its filled states, over all its element's atoms, and its marks are the means around their 10% and 90% points. Its count includes its share of the bonds, so a formally empty shell has one too.", "Energies are from the Fermi level, and states are counted down to −12 eV, or −17 for La 5d and Y 4d. A shell may have gaps between its marks, so its centre is a mean and needn't be a level. Weight in a distant band can pull a mark far out, and the centre too.", "Densities of states are of both spins, and are converged to about 5%, except beside narrow peaks and in dips. Those at the Fermi level are averaged over about 0.1 eV, so beside a steep edge they take in its tail.", "The rest of the states lies in shells that aren't named, such as most elements' outer s, or in no orbital, as between the atoms. Most metals' empty p shells aren't projected on, so their neighbours' counts and shares take in part of that weight.", "The d shells of La and Y are wide enough to take in part of the neighbours' states, so their weight in the filled states and at the Fermi level can be too high.", "The f shell of La is empty in the free atom, so its count is mixed in from other states, and its weight in the filled states and at the Fermi level depends much on the projection.", "These states are calculated without spin–orbit coupling, which would split Pt 5d."], "values": {"filled_shells": {"La 5d": {"electrons_per_atom": 2.2, "centre_eV": -2.54, "lower_mark_eV": -4.6, "upper_mark_eV": -0.3}, "La 4f": {"electrons_per_atom": 0.2, "centre_eV": -2.44, "lower_mark_eV": -4.2, "upper_mark_eV": -0.2}, "Y 4d": {"electrons_per_atom": 1.8, "centre_eV": -2.41, "lower_mark_eV": -4.5, "upper_mark_eV": -0.2}, "Pd 4d": {"electrons_per_atom": 9.2, "centre_eV": -3.42, "lower_mark_eV": -4.3, "upper_mark_eV": -2.5}, "Pt 5d": {"electrons_per_atom": 9.0, "centre_eV": -3.41, "lower_mark_eV": -4.3, "upper_mark_eV": -2.4}}, "states_at_the_fermi_level_per_eV_per_atom": 0.63, "mean_states_per_eV_per_atom_in_ranges_from_the_fermi_level": {"−1.5 to 0 eV": 0.34, "−0.3 to 0 eV": 0.66, "0 to 0.3 eV": 0.69, "0 to 1.5 eV": 0.82}, "shares_at_the_fermi_level_percent": {"La 5d": 31, "Y 4d": 31, "Pt 5d": 5, "La 4f": 3, "Pd 4d": 3, "the rest": 26}, "states_at_the_fermi_level_per_eV_per_atom_of_its_element": {"La 5d": 0.79, "La 4f": 0.087, "Y 4d": 0.78, "Pd 4d": 0.085, "Pt 5d": 0.13}}, "structure": {"cell": {"a": 4.568, "b": 3.842, "c": 10.829}, "sites": [["La", "2a", 0, 0, 0], ["Y", "2b", 0.5, 0, 0.2724], ["Pd", "2b", 0.5, 0, 0.5529], ["Pt", "2a", 0, 0, 0.7273]], "relaxed_in": "r²SCAN", "starting_structure": "a calculated one from the Alexandria database"}, "ground_state": {"method": "r²SCAN", "program": "our DFT code", "energy_above_hull_meV_per_atom": 20, "magnetic_order": "none"}, "notes_on_the_results": {"notes": ["Within 1.5 eV of the Fermi level the density of states, per eV and atom and averaged over about 0.1 eV, is highest (1.14) at +1.30 eV. Within 1.5 eV of the Fermi level it is lowest (0.038) at −1.30 eV."]}, "run_times": {"this_property": ["Our DFT code, r²SCAN single point with density of states (4 atoms, 800 k-points, 4,860-point k-mesh for the density of states): 27 s on 16 vCPUs (AMD EPYC)."]}}